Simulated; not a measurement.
{"formula": "Ag7PS6", "space_group": "P2_13", "property": "point defect", "of": {"defect": "interstitial Ag"}, "method": {"name": "r²SCAN supercell at one k-point, searched from several starting structures in PBEsol, corrected for its size, and set against HSE06's band edges", "program": "VASP 6.6.1, with our DFT code for the band edges and the permittivity, and pydefect 0.10.1 for the correction"}, "notes": ["Charges from +3 to −1 were calculated, in a supercell of 56 atoms whose images lie 10.4 Å apart. There, at one mean-value k-point, away from Γ, VASP relaxed ten defect structures with PBEsol, and then, with r²SCAN, the best at each charge that the defect held. A relaxation stops, often at its first step in the second functional, once it is predicted to gain under 4 meV more in the first or 8 meV in the second, and that gain is counted. One that runs out of steps may have up to 50 meV left. The size correction (after Kumagai and Oba) uses a static permittivity of 15.8.", "Each charge's spin was chosen at a k-point that splits degenerate levels, and in PBEsol unless another came close there, so a higher one may be the true one. Only its likeliest places were calculated, so a lower one may have been missed. Only the nearest neighbours are listed, so longer bonds may be left out.", "The remaining notes are on the crystal's structure and ground state.", "r²SCAN puts Cu's and Ag's filled d levels too high, so such a compound's gap is typically 0.6 to 1.1 eV too narrow, and can close."], "caution": "Some of these results are doubtful; see the notes after them.", "values": {"stable_charges": null, "transition_levels": null, "formation_energy_with_fermi_level_at_valence_band_top_eV": null, "formation_energy_with_fermi_level_in_mid_gap_eV": null}, "structure": {"cell": {"a": 10.433}, "sites": [["Ag", "4a", 0.0983, 0.0983, 0.0983], ["Ag", "12b", 0.016, 0.3499, 0.3226], ["Ag", "12b", 0.0265, 0.762, 0.7608], ["P", "4a", 0.4982, 0.4982, 0.4982], ["S", "4a", 0.2317, 0.2317, 0.2317], ["S", "4a", 0.6132, 0.6132, 0.6132], ["S", "4a", 0.9655, 0.9655, 0.9655], ["S", "12b", 0.1065, 0.6219, 0.1153]], "relaxed_in": "r²SCAN", "starting_structure": "a calculated one from the Materials Project"}, "ground_state": {"method": "r²SCAN", "program": "our DFT code", "energy_above_hull_meV_per_atom": 0, "magnetic_order": "none"}, "notes_on_the_results": {"notes": ["The band edges are HSE06's, by our DFT code, 2.0 eV apart. Aligned by the mean electrostatic potential, HSE06's valence-band top lies 0.50 eV below r²SCAN's, and its conduction-band bottom 0.15 eV above r²SCAN's, whose gap is 1.32 eV with the supercell's settings. Unless it is said below, a deep level stays put while those edges move, so its depth changes by that edge's shift.", "The defect's levels aren't settled, since at a charge of +3, +1 and −1 the whole cell rearranged. Started from the same rearrangement, the perfect supercell gains nothing that matters in PBEsol, so the rearrangement is the defect's own, and reaches too far for this cell.", "The study goes on without counting those runs of the defect, so none of the numbers below is settled. That leaves no calculated state at a charge of +3, though one there may be stable. It may lie far lower, so any formation energy below may be far too high, and any charge beyond those that were calculated is a guess. As the Fermi level rises through the gap, the defect's charge goes from +1 to 0. (+1/0) lies 1.68 eV above the valence-band top and 0.28 eV below the conduction-band bottom.", "At a charge of +1, it has 4 S at 2.53 to 2.63 Å and 4 Ag at 2.87 to 3.01 Å. At a charge of 0, with one unpaired electron and 35% of the atoms' spin on one Ag and one P, it has 4 S at 2.55 to 2.62 Å and 6 Ag at 2.87 to 3.05 Å.", "Formation energy, not settled: 1.46 eV with the Fermi level in mid-gap (0.48 eV at the valence-band top and 2.16 eV at the conduction-band bottom), under the conditions of growth that favour the defect most, with a chemical potential, counted from the element at 0 K, of 0.00 eV for Ag, in equilibrium with elemental Ag. Under the conditions that favour it least, it costs 0.23 eV more.", "At a charge of 0 the defect can capture a hole from the valence-band top, which frees 1.68 eV. Its luminescence isn't settled, since its levels aren't, so these numbers are only for information. The atoms then move, by 6.3 amu^½ Å in mass-weighted distance, and give 0.18 eV to phonons, so the emission peaks at 1.50 eV. Of that relaxation, 0.09 eV is the correction for the cell's size, mostly for the ions' polarisation beyond it. The motion and its forces are only those within the cell. By the forces that set off that motion, the phonons' mean energy is 26 meV, and so the Huang–Rhys factor is 7.0. That makes the band 0.16 eV wide at half its height in the cold, and 0.24 eV at 300 K. The two states' parabolas cross 3.1 eV up, which is the classical barrier to capture without light. Any error in HSE06's gap passes into these energies.", "At a charge of +3, +1 and −1 at least one starting structure didn't settle, or rearranged the whole cell, and is left out. Where Ag has a partly filled d or f shell, its levels are less sure, since r²SCAN misplaces such a shell.", "These further numbers aren't settled. States at a charge of +3, +1 and −1 aren't counted, since the whole cell rearranged. If they are counted, then by r²SCAN's own states, at +3, +1, 0 and −1, (+1/−1) lies 0.10 eV below the conduction-band bottom, and the uncounted state at a charge of +3 misses being stable by 0.08 eV. A carrier in a wide orbital is counted from its band edge there, and moves with it from r²SCAN to HSE06. The energy of so spread a hole depends on the cell. At its one k-point, the perfect crystal's highest filled level lies 0.06 eV below the valence-band top. The formation energy in mid-gap is then 0.59 eV, under the conditions of growth that favour the defect most."], "on_the_method": {"known_error": "This sort of defect wasn't checked systematically, but donors' levels deeper than 0.1 eV were 0.4 eV from measured ones on average, and anion vacancies' 0.6 eV; formation energies were 0.5 eV off for Schottky and Frenkel pairs, nearly all in halides, and a like calculation of neutral oxygen vacancies was 0.8 eV off."}}, "run_times": {"this_property": ["Our DFT code, r²SCAN single point (56 atoms, 3×3×3 k-mesh): 22 s on 16 vCPUs (AMD EPYC).", "Our DFT code, HSE06 single point with band energies (56 atoms, 4 k-points, bands at 2 k-points): 5.5 min on 32 vCPUs (AMD EPYC).", "Our DFT code, r²SCAN single point with band energies (56 atoms, 3×3×3 k-mesh, bands at 4 k-points): 27 s on 16 vCPUs (AMD EPYC).", "Our DFT code, r²SCAN DFPT Γ-point phonons, permittivity and Born charges with their ground state (56 atoms, 3×3×3 k-mesh, further k-points of its own for the field's response): 13 min on 16 vCPUs (AMD EPYC).", "Our DFT code, r²SCAN DFPT Γ-point phonons with their ground state (56 atoms, 5×5×5 k-mesh): 32 min on 16 vCPUs (AMD EPYC).", "pydefect, finite-size charge corrections, 15 runs: 2 to 4 s each on 4 vCPUs, summing to 36 s.", "Its runs, timed or not, include those on the perfect crystal, and any on an element, but not those behind its hull of competing phases."]}}